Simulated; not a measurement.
{"formula": "MoN", "space_group": "P6_3mc", "property": "relaxed structure and ground state", "method": {"name": "r²SCANh", "program": "dft", "in_general": "The crystal is relaxed with density functional theory in a plane-wave PAW code, using r²SCANh, a hybrid of r²SCAN with a tenth of exact exchange, with spin. DFT starts from a learned potential's guess (PET-MAD or PET-OMat) where that lies near the starting structure, and from the starting structure too where the guess goes far. A few collinear magnetic orders are tried wherever a moment survives, and the relaxation keeps the starting symmetry unless such an order lowers it. All this is at 0 K, for perfectly ordered crystals, without zero-point energy, spin–orbit coupling, a Hubbard U or long-range dispersion forces. Here r²SCAN relaxes each crystal first and searches its magnetic orders. r²SCANh then relaxes it again on a coarser k-mesh, and its energy is corrected to the usual mesh by the change that r²SCAN shows between the two. That leaves an error of about 2 meV per atom in an insulator, and up to 20 in a metal. Where both functionals give a crystal no moments and a gap of over 0.15 eV, and r²SCAN shows that the coarser mesh displaces its structure, that is corrected in the same way."}, "notes": ["r²SCANh began from r²SCAN's result, and ran on a coarser k-mesh. Its energy is corrected to the usual mesh by the change that r²SCAN shows between the two, which in a metal leaves it uncertain by 5 to 20 meV per atom."], "values": {"volume_Å3_per_atom": 9.95, "density_g_per_cm3": 9.18, "formation_energy_eV_per_atom": -0.484, "band_gap_eV": 0.0, "magnetic_order": "none"}, "structure": {"cell": {"a": 5.719, "c": 5.62}, "sites": [["Mo", "2a", 0, 0, 0], ["Mo", "6c", 0.4849, 0.5151, 0.0045], ["N", "2b", "1/3", "2/3", 0.7288], ["N", "6c", 0.1668, 0.8332, 0.2609]], "relaxed_in": "r²SCANh", "starting_structure": "a measured one from the Crystallography Open Database", "before_relaxation": {"space_group": "P6_3mc", "cell": {"a": 5.737, "c": 5.619}, "sites": [["Mo", "2a", 0, 0, 0], ["Mo", "6c", 0.4885, 0.5115, 0], ["N", "2b", "1/3", "2/3", 0.73], ["N", "6c", 0.1676, 0.8324, 0.2575]]}}, "measured": ["Measured at an unlisted temperature: a = 5.737 Å and c = 5.619 Å (Bull et al., Journal of Solid State Chemistry 177, 1488, 2004; COD 1532798). The relaxed volume is 0.6% smaller. In the measured cell, the relaxed fractional coordinates put every atom within 0.04 Å of its measured place."], "notes_on_the_results": {"notes": ["Relaxed MoN: space group P6_3mc, 16 atoms in the primitive cell, 9.95 Å³ per atom, 9.18 g/cm³", "Neighbours: Mo1 has 6 N (3 at 2.13 and 3 at 2.21 Å) and 8 Mo (2 at 2.81 and 6 at 2.86 Å) [MoN₆ octahedron, angles 81 to 97°]. Mo2 has 6 N at 2.14 to 2.21 Å and 8 Mo at 2.60 to 3.12 Å [MoN₆ octahedron, angles 81 to 105°]. N1 has 6 Mo (3 at 2.16 and 3 at 2.20 Å). N2 has 6 Mo (1 at 2.13, 2 at 2.14 and 3 at 2.21 Å).", "Formation energy: −0.484 eV per atom, from bcc Mo (space group Im-3m) and N₂ molecules.", "Magnetism: no moments. No lower state with moments came from a search in r²SCAN, or from a start with high spins in r²SCANh. r²SCANh wasn't started with opposed spins, with which it often opens a gap in a salt whose d levels are partly filled. So such a state may lie lower.", "r²SCAN had relaxed the crystal to 10.04 Å³ per atom.", "Band gap (r²SCANh): none, so it is a metal."]}, "run_times": {"this_calculation": ["r²SCAN single point, 6 runs (16 atoms): from 6 s (252 k-points, light settings) to 25 s (252 k-points, spin-polarised, light settings) on 4 vCPUs, summing to 78 s.", "r²SCAN relaxation (16 atoms, 7×7×7 k-mesh, 8 steps): 8 s on 16 vCPUs (AMD EPYC 9R45).", "r²SCAN relaxation (16 atoms, 9×9×9 k-mesh, 8 steps): 49 s on 4 vCPUs (Intel Xeon 6975P-C).", "r²SCAN+U single point, 4 runs (16 atoms, spin-polarised): from 27 s (4×4×4 k-mesh) to 74 s (252 k-points, light settings) on 4 vCPUs (AMD EPYC), summing to 3.5 min.", "r²SCAN+U single point, 3 runs (32 atoms, spin-polarised, light settings): from 78 s (126 k-points) to 13 min (144 k-points) on 16 vCPUs, summing to 18 min.", "r²SCAN+U single point, 10 runs (16 atoms): from 8 s (252 k-points, light settings) to 22 s (252 k-points, spin-polarised, light settings) on 4 vCPUs (AMD EPYC), summing to 2.4 min.", "r²SCAN+U single point, 3 runs (spin-polarised): from 20 s (32 atoms, 144 k-points, light settings) to 63 s (16 atoms, 9×9×9 k-mesh) on 16 vCPUs (AMD EPYC), summing to 1.9 min.", "r²SCAN+U search for the lowest filling of the orbitals (16 atoms, 3×3×3 k-mesh, spin-polarised, light settings): 2.0 min on 4 vCPUs (AMD EPYC).", "r²SCANh single point, 3 runs (16 atoms, 5×5×5 k-mesh): from 81 s to 3.9 min (spin-polarised) on 16 vCPUs (Intel Xeon), summing to 6.8 min.", "PBEsol+U single point (16 atoms, 3×3×3 k-mesh, spin-polarised): 8 s on 4 vCPUs (AMD EPYC).", "PBEsol+U search for the lowest filling of the orbitals (16 atoms, 3×3×3 k-mesh, spin-polarised, light settings): 2.2 min on 4 vCPUs (AMD EPYC).", "PBEsol+U single point, 5 runs (16 atoms, 3×3×3 k-mesh, spin-polarised): 8 to 16 s each on 4 vCPUs (AMD EPYC), summing to 65 s.", "r²SCANh single point, with its SCF unconverged, 2 runs (16 atoms, 5×5×5 k-mesh, spin-polarised): 2.7 to 6.5 min each on 16 vCPUs (AMD EPYC).", "r²SCANh relaxation (16 atoms, 5×5×5 k-mesh, 6 steps): 5.3 min on 16 vCPUs (AMD EPYC).", "Together these used 12 vCPU-hours."]}}